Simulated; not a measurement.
{"formula": "La2Pd5Au5", "space_group": "Pmmm", "property": "electric field gradients and quadrupole couplings", "method": {"name": "r²SCAN", "program": "our DFT code", "known_error": "These runs use's own PAW data, which differ from the ground state's."}, "notes": ["The gradients are for atoms at rest. Vzz is the tensor's principal value of largest size. A coupling is the size of eQVzz/h, for the isotope's tabulated quadrupole moment Q (Stone, IAEA, INDC(NDS)-0833, 2021). A site's number counts its element's sites in the structure's order.", "Spin–orbit coupling is left out, which can move the gradients at and beside Au. In our tests it moved some heavy elements' by next to nothing, and Bi's in Bi₂Se₃ by over half."], "caution": "Some of these results are doubtful; see the notes after them.", "structure": {"cell": {"a": 4.562, "b": 5.466, "c": 9.45}, "sites": [["La", "1a", 0, 0, 0], ["La", "1g", 0, 0.5, 0.5], ["Pd", "1d", 0.5, 0, 0.5], ["Pd", "2q", 0, 0, 0.337], ["Pd", "2r", 0, 0.5, 0.166], ["Au", "1f", 0.5, 0.5, 0], ["Au", "4v", 0.5, 0.2494, 0.2531]], "relaxed_in": "r²SCAN", "starting_structure": "a calculated one from the Open Quantum Materials Database"}, "values": {"sites": {"La1": {"Vzz_1e21_V_per_m2": 12.0, "asymmetry": 0.04, "isotope": "139La", "quadrupole_coupling_size_MHz": 60.0, "highest_NQR_line_MHz": 12.8}, "La2": {"Vzz_1e21_V_per_m2": 10.9, "asymmetry": 0.16, "isotope": "139La", "quadrupole_coupling_size_MHz": 54.4, "highest_NQR_line_MHz": 11.6}, "Pd1": {"Vzz_1e21_V_per_m2": -8.27, "asymmetry": 0.61, "isotope": "105Pd", "quadrupole_coupling_size_MHz": 132, "highest_NQR_line_MHz": 37.3}, "Pd2": {"Vzz_1e21_V_per_m2": -8.42, "asymmetry": 0.17, "isotope": "105Pd", "quadrupole_coupling_size_MHz": 134, "highest_NQR_line_MHz": 40.1}, "Pd3": {"Vzz_1e21_V_per_m2": -8.26, "asymmetry": 0.14, "isotope": "105Pd", "quadrupole_coupling_size_MHz": 132, "highest_NQR_line_MHz": 39.4}, "Au1": {"Vzz_1e21_V_per_m2": 24.4, "asymmetry": 0.93, "Vzz_axis": "along b", "isotope": "197Au", "quadrupole_coupling_size_MHz": 323, "highest_NQR_line_MHz": 183}, "Au2": {"Vzz_1e21_V_per_m2": -25.3, "asymmetry": 0.84, "Vzz_axis": "at 30° to its shortest bond (to Pd)", "isotope": "197Au", "quadrupole_coupling_size_MHz": 334, "highest_NQR_line_MHz": 186}}}, "ground_state": {"method": "r²SCAN", "program": "our DFT code", "energy_above_hull_meV_per_atom": 25, "magnetic_order": "none"}, "notes_on_the_results": {"notes": ["By Löwdin's projections in our DFT code, Au1's d orbitals hold 9.68 electrons, and dxy + dx²−y² − (dxz + dyz)/2 − dz² is −0.03, with z along the axis of Vzz; Au2's d orbitals hold 9.68 electrons, and dxy + dx²−y² − (dxz + dyz)/2 − dz² is +0.02, with z along the axis of Vzz. These counts move charge from anions to cations, so they compare only between sites with like neighbours, and to about 0.03 electron. A positive imbalance makes Vzz more positive, but uneven p orbitals, which aren't counted, often outweigh it.", "The gradient at Pd1, Pd2 and Pd3 is what is left of large parts that cancel. In our repeats of gradients over 0.3 × 10²¹ V/m² that passed our other checks, our DFT code's and VASP's sizes differed by over a quarter at 3 of 36 sites of Pd.", "The gradient at Au1 and Au2 is less sure than the known error says. Those of linear gold(I) were 11 to 38% too small, and those of square-planar gold(III) up to 1.9 mm/s off, most of all where the measured one is near zero.", "At La1, La2, Pd1, Pd2 and Pd3, a coarser mesh of k-points may change the gradient by up to a quarter, or by 0.04 × 10²¹ V/m² where it is small.", "Where the asymmetry is near 1, Vzz's sign and axis say little."]}, "run_times": {"this_property": ["Our DFT code, r²SCAN single point with electric field gradients (12 atoms, 792 k-points): 51 s on 4 vCPUs (Intel Xeon).", "Our DFT code, r²SCAN single point with electric field gradients on a coarser k-mesh as a check (12 atoms, 392 k-points): 30 s on 4 vCPUs (Intel Xeon).", "Our DFT code, r²SCAN single point (12 atoms, 392 k-points): 11 s on 16 vCPUs (AMD EPYC).", "Together these used 8.3 vCPU-minutes."]}}